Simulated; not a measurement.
{"formula": "SrPt2In2", "space_group": "P2_1/m", "property": "Bader charges", "method": {"name": "r²SCAN, with Bader's analysis of the density", "program": "our DFT code", "known_error": "In our tests on over 100 crystals, our DFT code's and VASP's mean charges of an element differed by 0.01 e in the median, and by about 0.3 e at most, in perchlorates, where our DFT code's match a calculation with all the electrons."}, "notes": ["Sites are numbered by element in the order of the structure's list, and are given only where an element's atoms differ by 0.05 e or more.", "A Bader charge is not an oxidation state: in a salt it's usually smaller, and in an alloy it also counts how the atoms share the space.", "Our own script averages the atoms' charges, and gives any maximum of the density on a bond between two like atoms of a non-metal or metalloid to those atoms.", "Electrons between the atoms, as in an electride, count as an atom's unless the density has a maximum there.", "The values leave out spin–orbit coupling."], "caution": "The crystal's structure or ground state is in some doubt; see the notes after the results.", "structure": {"cell": {"a": 4.863, "b": 4.592, "c": 10.524, "beta": 93.97}, "sites": [["Sr", "2e", 0.2224, 0.25, 0.2424], ["Pt", "2e", 0.2747, 0.25, 0.6312], ["Pt", "2e", 0.8315, 0.25, 0.9963], ["In", "2e", 0.3185, 0.25, 0.8856], ["In", "2e", 0.7551, 0.25, 0.5052]], "relaxed_in": "r²SCAN", "starting_structure": "a calculated one from the Alexandria database"}, "values": {"mean_charges_e": {"Sr": 1.46, "Pt": -1.25, "In": 0.52}, "charges_of_unlike_sites_e": {"Pt1": -1.44, "Pt2": -1.07, "In1": 0.58, "In2": 0.47}, "mean_basin_volumes_Å3": {"Sr": 19.5, "Pt": 28.3, "In": 20.6}}, "ground_state": {"method": "r²SCAN", "program": "our DFT code", "energy_above_hull_meV_per_atom": 0, "magnetic_order": "none"}, "notes_on_the_results": {"notes": ["The remaining notes are on the crystal's structure and ground state.", "Learned potentials relaxed some other structures of this formula and put them higher, and DFT didn't calculate them, so one may still be lower."]}, "run_times": {"this_property": ["Our DFT code, r²SCAN single point with Bader charges (10 atoms, 384 k-points): 14 s on 16 vCPUs (AMD EPYC)."]}}